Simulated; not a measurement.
{"formula": "YNi6Si4", "space_group": "P-6m2", "property": "plasma frequency and Fermi velocity", "method": {"name": "r²SCAN", "program": "The DFT code and BoltzTraP2 26.3.1", "known_error": "In our tests on 28 metals, its plasma frequencies missed the measured ones by 13% in the median and were mostly too high, most of all in the magnets Fe and FeSn, at 1.7 and 2.6 times the measured."}, "notes": ["BoltzTraP2 interpolated the bands from 792 irreducible k-points. The sums over the Fermi surface are at 300 K, without spin–orbit coupling. The plasma frequency is Drude's, unscreened. All electrons are taken to have one mean free path λ, which isn't calculated. Correlations that make electrons heavier are left out."], "structure": {"cell": {"a": 6.552, "c": 3.681}, "sites": [["Y", "1a", 0, 0, 0], ["Ni", "3j", 0.5352, 0.4648, 0], ["Ni", "3k", 0.2049, 0.7951, 0.5], ["Si", "1c", "1/3", "2/3", 0], ["Si", "3k", 0.8028, 0.1972, 0.5]], "relaxed_in": "r²SCAN", "starting_structure": "a calculated one from the Alexandria database"}, "values": {"plasma_frequency_eV": 3.48, "rms_fermi_velocity_1e5_m_per_s": 3.39, "resistivity_times_mean_free_path_1e-16_ohm_m2": 15.6, "lowest_plasma_frequency_eV": 3.1, "highest_plasma_frequency_eV": 4.12, "resistivity_times_mean_free_path_along_best_axis_1e-16_ohm_m2": 10.5, "resistivity_times_mean_free_path_along_worst_axis_1e-16_ohm_m2": 20.6}, "ground_state": {"method": "r²SCAN", "program": "dft", "energy_above_hull_meV_per_atom": 4, "magnetic_order": "none"}, "notes_on_the_results": {"notes": ["The plasma frequency is 3.10 eV in the ab plane and 4.12 along c, with a root mean square of 3.48. On their own k-mesh, these sums have 0.50 states per eV and atom at the Fermi level.", "The resistivity times λ is 20.6 × 10⁻¹⁶ Ω m² in the ab plane and 10.5 along c, with a harmonic mean of 15.6."]}, "run_times": {"this_property": ["r²SCAN single point with band energies (11 atoms, 396 k-points, bands at 56 k-points): 26 s on 4 vCPUs (AMD EPYC).", "r²SCAN single point with band energies, 6 runs (11 atoms, 396 k-points): from 14 s (bands at 140 k-points) to 27 s (bands at 792 k-points) on 16 vCPUs (AMD EPYC), summing to 2.0 min.", "BoltzTraP2, band interpolation and Boltzmann transport, 4 runs (11 atoms): from 6 s (6 bands, 56 irreducible k-points) to 10 s (7 bands, 792 irreducible k-points) on 4 vCPUs (AMD EPYC), summing to 29 s.", "Together these used 36 vCPU-minutes."]}}